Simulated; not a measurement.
{"formula": "CdMnPuO6", "space_group": "P-31c", "property": "electric field gradients and quadrupole couplings", "method": {"name": "r²SCAN+U (U = 1.7 eV on Mn and 1 eV on Pu)", "program": "dft", "known_error": "In our tests on 74 crystals, none a known magnet or with a U, 83 quadrupole couplings lay typically 10% from the measured ones, but small ones can be far off, and in four salts with nearly degenerate d orbitals Fe's Mössbauer splittings were mostly 1.6 to 3 times too large."}, "notes": ["The gradients are for atoms at rest. Vzz is the tensor's principal value of largest size. A coupling is the size of eQVzz/h, for the isotope's tabulated quadrupole moment Q (Stone, IAEA, INDC(NDS)-0833, 2021).", "Spin–orbit coupling is left out, which can move the gradients at and beside Pu. In our tests it moved some heavy elements' by next to nothing, and Bi's in Bi₂Se₃ by over half.", "The gradients are those of the magnetic state, whose order, uneven filling of the orbitals or slight distortion can give a site a gradient or an asymmetry that the structure's symmetry forbids. Where it makes a site's atoms differ, the largest is given. An NQR line leaves out the hyperfine field of that order, which would split it.", "The remaining notes are on the crystal's structure and ground state.", "In our tests on oxides, the gap in r²SCAN with a U missed measured ones by 0.5 eV on average, and was about as often too wide as too narrow.", "With spin–orbit coupling a gap in r²SCAN+U is usually too narrow, so it needn't be nearer the real one than the gap without.", "r²SCAN+U can choose the wrong magnetic order, or give one to a crystal that really has none."], "caution": "The crystal's structure or ground state is in some doubt; see the notes after the results.", "structure": {"cell": {"a": 5.242, "c": 9.512}, "sites": [["Cd", "2b", 0, 0, 0], ["Mn", "2c", "1/3", "2/3", 0.25], ["Pu", "2d", "2/3", "1/3", 0.25], ["O", "12i", 0.0227, 0.3713, 0.1395]], "relaxed_in": "r²SCAN+U (U = 1.7 eV on Mn and 1 eV on Pu)", "starting_structure": "a calculated one from the Alexandria database"}, "values": {"sites": {"Cd": {"Vzz_1e21_V_per_m2": -1.38, "asymmetry": 0.0}, "Mn": {"Vzz_1e21_V_per_m2": -0.68, "asymmetry": 0.0, "Vzz_axis": "along c", "isotope": "55Mn", "quadrupole_coupling_size_MHz": 5.44, "highest_NQR_line_MHz": 1.63}, "Pu": {"Vzz_1e21_V_per_m2": null}, "O": {"Vzz_1e21_V_per_m2": -6.79, "asymmetry": 0.64, "isotope": "17O", "quadrupole_coupling_size_MHz": 4.2, "highest_NQR_line_MHz": 1.18}}}, "ground_state": {"method": "r²SCAN+U", "program": "dft", "energy_above_hull_meV_per_atom": 132, "magnetic_order": "ferromagnetic"}, "notes_on_the_results": {"notes": ["In 10²¹ V/m², Vzz comes out as +53.5 (asymmetry 0.00) at Pu. That isn't given as a value, since the f shell may be partly filled, and this calculation can't be relied on for which of its orbitals are filled.", "By Löwdin's projections, Mn's d orbitals hold 4.99 electrons, and dxy + dx²−y² − (dxz + dyz)/2 − dz² is −0.01, with z along the axis of Vzz. These counts move charge from anions to cations, so they compare only between sites with like neighbours, and to about 0.03 electron. A positive imbalance makes Vzz more positive, but uneven p orbitals, which aren't counted, often outweigh it.", "The remaining notes are on the crystal's structure and ground state.", "The ground state's moments on plutonium are the spins alone, without the orbital moments that spin–orbit coupling brings. The real moments on plutonium, and their order, may be quite different, or they may vanish.", "The electrons with a U may settle in several states, and this is the lowest that a search found in this cell."]}, "run_times": {"this_property": ["r²SCAN+U single point with electric field gradients (18 atoms, 192 k-points, spin-polarised): 27 s on 16 vCPUs (Intel Xeon).", "r²SCAN+U single point (18 atoms, 192 k-points, spin-polarised): 22 s on 16 vCPUs (Intel Xeon).", "Together these used 13 vCPU-minutes."]}}